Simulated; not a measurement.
{"material": "Ni(001) on YTaO₄(−111) (M′-fergusonite structure)", "family": "metal films on oxides and halides", "design": {"metal": "Ni(001)", "substrate": "YTaO4(-111)"}, "interface": "Ni(001) on YTaO₄(−111) (M′-fergusonite structure)", "metal_structure": "fcc", "model": "A clean film on a clean face, at 0 K. It is strained to a common cell with at least six of its atoms to a layer, and never to a smaller one or a multiple of that, even where the two lattices match, so it usually meets the face at many different sites. The work of adhesion is the work to part them, or twice the metal's surface energy if that is less. The contact angle follows from it by the Young–Dupré equation.", "method": "r²SCAN+rVV10 with PAW at 450 eV, in the DFT code. The learned potential PET-MAD searched for the face's reconstruction and the film's placing, and DFT relaxed the lowest that it found, with the ceramic's lower half held and the film's outer layers rigid. There is no dipole correction. Each material's crystal and surface energy, and an insulator's band edges, were calculated once beforehand, and aren't among this design's timed runs.", "check_against_measurements": {"summary": "The work of adhesion was compared with published wetting, mostly read at second hand (Harding 1970, Ogino 1973, Li 1992, Gladkikh 2015, and others). Nearly all is of liquid drops, whose works were divided by 0.78, the median ratio of the liquids' measured tensions to the calculated surface energies. On 46 pairs, changes were 0.73 J/m² off, against 0.84 for predicting none, but changes of substrate alone were no better than predicting none, and Fe, Co and Ni on silica came out about 1 J/m² too low. So the least change is supported only for a change of metal. A single contact angle, fitted to all pairs, does better, at 0.60. Pairs that reacted in the laboratory were left out, though some are allowed here, such as Ti on MgO. The angle was not scored, and the height and the barrier are unchecked. Three pairs that were found later, on Y₂O₃ and BaTiO₃, were missed by 0.4 to 0.6 J/m², and leave those figures nearly as they are. Only 16 of the listed crystals were compared, so the rest are unchecked, as are films of Sb, Bi and compounds.", "properties": {"work of adhesion": {"bar": "missed, with an error in a change of 0.73 J/m² where at most 0.45 was allowed, and 73% of signs right where 80% were needed", "least_change_taken_as_resolved": "0.8 J/m²"}}, "failed": {"a work of adhesion's change between two substrates": "an error in a change of 0.68 J/m², against a bar of 0.45 and 0.60 for predicting no change"}}, "warnings": ["The pair was screened for reactions by a potential with no spin, which can miss this metal's.", "There is no Hubbard U, and no spin unless the metal is a magnet, so electrons that pass to the oxide's cations are poorly described."], "work_of_adhesion_J_per_m2": 1.41, "work_to_part_J_per_m2": 1.41, "work_to_part_before_sides_relax_J_per_m2": 2.02, "work_to_part_by_PET_MAD_J_per_m2": 1.02, "given_back_as_sides_relax_J_per_m2": {"film": 0.13, "ceramic": 0.48}, "contact_angle_degrees": 121, "metal_surface_energy_J_per_m2": 2.91, "ceramic_surface_energy_mean_of_both_faces_J_per_m2": 1.17, "first_layer_above_highest_ceramic_atom_angstrom": 1.86, "first_layer_to_nearest_ceramic_atom": {"Ni–O": {"least_angstrom": 1.9, "mean_angstrom": 2.42, "film_atoms": 8, "film_atoms_near_the_least": 4, "near_means_within_angstrom": 0.35}, "Ni–Ta": {"least_angstrom": 2.56, "mean_angstrom": 3.4, "film_atoms": 8, "film_atoms_near_the_least": 1, "near_means_within_angstrom": 0.35}, "Ni–Y": {"least_angstrom": 2.96, "mean_angstrom": 3.45, "film_atoms": 8, "film_atoms_near_the_least": 4, "near_means_within_angstrom": 0.35}}, "in_the_top_angstrom_of_a_cell_of_the_bare_face": "4 O", "area_angstrom2": 46.2, "film_principal_strains": [0.0019, -0.0405], "angle_as_laid_between_film_shortest_in_plane_bond_and_face_shortest_repeat_degrees": 43.3, "k_mesh": [4, 4, 1], "electron_barrier_with_HSE06_edges_eV": 1.9, "ceramic_HSE06_gap_on_its_mesh_eV": 5.75, "barrier_range_over_the_middle_atoms_eV": 0.4, "barrier_definition": "The bulk's HSE06 conduction edge, lined up on the electrostatic potential at the slab's middle atoms, less the slab's r²SCAN+rVV10 Fermi level. The range is the span of those atoms' line-ups. That span is between single sites of a thin, relaxed slab, and isn't the mean's error. In 173 test designs the innermost atoms alone moved the mean by at most about 0.25 eV.", "bulk_HSE06_and_r2SCAN_edges_seconds_on_16_CPUs": 59, "crystals": ["YTaO₄ is indexed in P2/c, with a = 5.103 Å, b = 5.430 Å, c = 5.291 Å, β = 96.4°, as DFT relaxed it. It started from the Crystallography Open Database's entry 1535553, which PET-MAD relaxed first."], "structure_relaxed_by_PET_MAD": {"cell_angstrom": [[6.927, 0.0, 0.0], [3.322, 6.67, 0.0], [0.0, 0.0, 26.51]], "elements": ["O", "O", "O", "O", "Ta", "Y", "Y", "Ta", "O", "O", "O", "O", "O", "O", "O", "O", "Ta", "Y", "Y", "Ta", "O", "O", "O", "O", "O", "O", "O", "O", "Ta", "Y", "Y", "Ta", "O", "O", "O", "O", "Ni", "Ni", "Ni", "Ni", "Ni", "Ni", "Ni", "Ni", "Ni", "Ni", "Ni", "Ni", "Ni", "Ni", "Ni", "Ni", "Ni", "Ni", "Ni", "Ni", "Ni", "Ni", "Ni", "Ni", "Ni", "Ni", "Ni", "Ni", "Ni", "Ni", "Ni", "Ni"], "positions_angstrom": [[5.484, 6.025, 5.5], [9.308, 6.428, 5.918], [4.481, 2.156, 5.817], [7.283, 2.596, 6.27], [4.143, 5.379, 6.612], [2.456, 1.751, 6.638], [7.542, 4.918, 6.705], [5.84, 1.455, 6.784], [2.725, 4.014, 6.606], [5.454, 4.443, 7.593], [0.782, 0.296, 7.666], [4.092, 0.344, 7.735], [5.765, 1.886, 8.756], [2.425, 2.093, 8.892], [7.867, 4.472, 8.924], [3.652, 4.917, 9.601], [4.082, 0.858, 9.661], [5.743, 4.022, 9.783], [0.618, 0.554, 9.878], [2.286, 3.729, 9.977], [6.036, 6.334, 10.087], [5.445, 0.127, 10.738], [3.976, 2.524, 10.742], [7.451, 2.632, 10.901], [2.159, 4.189, 11.883], [5.724, 4.321, 12.112], [0.949, 0.139, 12.221], [3.64, 0.512, 12.944], [7.397, 3.124, 12.802], [9.096, 6.287, 12.992], [3.899, 2.818, 12.987], [5.566, 5.93, 13.258], [5.992, 2.009, 13.511], [1.848, 2.382, 13.824], [7.426, 4.785, 13.83], [3.858, 4.896, 13.933], [12.515, 5.986, 15.8], [9.068, 5.972, 15.906], [7.296, 7.54, 15.782], [10.781, 7.531, 15.826], [9.033, 9.129, 15.537], [12.467, 9.217, 15.679], [7.325, 4.344, 15.68], [10.865, 4.307, 15.69], [5.646, 4.216, 17.456], [9.104, 4.221, 17.486], [7.323, 5.914, 17.541], [10.81, 5.912, 17.551], [9.02, 7.647, 17.521], [12.498, 7.637, 17.527], [10.716, 9.294, 17.454], [14.197, 9.29, 17.43], [12.53, 5.93, 19.277], [9.066, 5.93, 19.277], [7.299, 7.598, 19.277], [10.762, 7.598, 19.277], [8.995, 9.265, 19.277], [12.459, 9.265, 19.277], [7.37, 4.263, 19.277], [10.833, 4.263, 19.277], [5.638, 4.263, 21.01], [9.101, 4.263, 21.01], [7.334, 5.93, 21.01], [10.798, 5.93, 21.01], [9.03, 7.597, 21.01], [12.494, 7.597, 21.01], [10.727, 9.265, 21.01], [14.191, 9.265, 21.01]]}, "structure_relaxed_by_DFT": {"cell_angstrom": [[6.927, 0.0, 0.0], [3.322, 6.67, 0.0], [0.0, 0.0, 26.51]], "elements": ["O", "O", "O", "O", "Ta", "Y", "Y", "Ta", "O", "O", "O", "O", "O", "O", "O", "O", "Ta", "Y", "Y", "Ta", "O", "O", "O", "O", "O", "O", "O", "O", "Ta", "Y", "Y", "Ta", "O", "O", "O", "O", "Ni", "Ni", "Ni", "Ni", "Ni", "Ni", "Ni", "Ni", "Ni", "Ni", "Ni", "Ni", "Ni", "Ni", "Ni", "Ni", "Ni", "Ni", "Ni", "Ni", "Ni", "Ni", "Ni", "Ni", "Ni", "Ni", "Ni", "Ni", "Ni", "Ni", "Ni", "Ni"], "positions_angstrom": [[5.484, 6.025, 5.5], [9.308, 6.428, 5.918], [4.481, 2.156, 5.817], [7.283, 2.596, 6.27], [4.143, 5.379, 6.612], [2.456, 1.751, 6.638], [7.542, 4.918, 6.705], [5.84, 1.455, 6.784], [2.725, 4.014, 6.606], [5.454, 4.443, 7.593], [0.782, 0.296, 7.666], [4.092, 0.344, 7.735], [5.765, 1.886, 8.756], [2.425, 2.093, 8.892], [7.867, 4.472, 8.924], [3.652, 4.917, 9.601], [4.082, 0.858, 9.661], [5.743, 4.022, 9.783], [0.618, 0.554, 9.878], [2.281, 3.724, 9.986], [6.035, 6.331, 10.075], [5.445, 0.123, 10.725], [3.97, 2.519, 10.736], [7.457, 2.638, 10.868], [2.154, 4.203, 11.868], [5.711, 4.308, 12.094], [0.938, 0.162, 12.215], [3.635, 0.525, 12.94], [7.386, 3.128, 12.781], [9.098, 6.297, 12.99], [3.891, 2.833, 12.981], [5.567, 5.927, 13.254], [5.985, 2.013, 13.492], [1.838, 2.419, 13.809], [7.41, 4.789, 13.794], [3.848, 4.898, 13.895], [12.511, 5.98, 15.818], [9.074, 5.958, 15.931], [7.293, 7.56, 15.814], [10.776, 7.546, 15.851], [9.014, 9.161, 15.54], [12.466, 9.231, 15.689], [7.324, 4.363, 15.685], [10.874, 4.296, 15.692], [5.646, 4.228, 17.479], [9.107, 4.227, 17.501], [7.326, 5.919, 17.546], [10.813, 5.915, 17.552], [9.028, 7.638, 17.521], [12.494, 7.634, 17.534], [10.717, 9.299, 17.467], [14.201, 9.284, 17.458], [12.532, 5.933, 19.301], [9.068, 5.933, 19.301], [7.301, 7.6, 19.301], [10.764, 7.6, 19.301], [8.997, 9.268, 19.301], [12.461, 9.268, 19.301], [7.372, 4.265, 19.301], [10.835, 4.265, 19.301], [5.64, 4.265, 21.034], [9.103, 4.265, 21.034], [7.336, 5.933, 21.034], [10.8, 5.933, 21.034], [9.033, 7.6, 21.034], [12.496, 7.6, 21.034], [10.729, 9.268, 21.034], [14.193, 9.268, 21.034]]}, "run_times": ["search of a film's placings with PET-MAD (68 atoms): 62 s on 16 vCPUs (AMD EPYC).", "r²SCAN+rVV10 relaxation of a slab, 5 runs (32 to 68 atoms): 56 to 278 s each on 16 vCPUs (AMD EPYC).", "r²SCAN+rVV10 levels of a slab (68 atoms): 81 s on 16 vCPUs (AMD EPYC)."]}